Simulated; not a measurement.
{"formula": "AlN", "crystal": "AlN", "space_group": "P6_3mc", "property": "how much a point defect lowers the lattice thermal conductivity", "of": {"defect": "Ni between the atoms", "charge": 1, "unpaired_electrons": 1, "masses_amu": {"Ni": 58.7}, "1e20_per_cm3_as_percent_of_the_atoms": 0.1}, "series": ["Defects between the atoms in AlN, at a charge of +1, as scatterers of heat", "Ni between the atoms in AlN, at each charge, as a scatterer of heat", "Ni between the atoms in different crystals, at a charge of +1, as a scatterer of heat"], "method": {"programs": "VASP 6.6.1 for the forces, phono3py 4.13 for three-phonon scattering and the Boltzmann equation, FourPhonon 1.3 for four-phonon scattering, and our own scripts for the sum over the three lowest branches, isotope scattering (by Tamura's formula), relaxations, force constants and T-matrix", "steps": ["The defect's spin and starting structure were taken from a separate search of ours in VASP, among several structures. By that search's energies in r²SCAN, set against HSE06's band edges, this is its stable charge for Fermi levels from 2.02 to 2.71 eV above the valence-band top, in a gap of 5.6 eV.", "It was relaxed in r²SCAN in supercells of 72 and 192 sites, and from r²SCAN's structure in HSE06 and in PBEsol in 72, each at that method's own lattice constants, in a uniform background charge, with its spin held. Since one k-point can distort a defect in the small supercell, r²SCAN relaxed it there with 3 symmetric ones, and the force that one alone then leaves was taken out of the other two methods' relaxations. Its distances and stretching constants are given for the large supercell in r²SCAN, and for the small one in the other two. ", "In each of those, force constants were calculated for the guest and its first neighbours, and for any far-moved or spin-bearing atoms and their neighbours, by moves of ±0.02 Å, with symmetry used for equivalent atoms. In r²SCAN's small supercell that was done for the nearest 13 atoms, out to about the second neighbours, and every method takes the outer ones' part from there. HSE06 and PBEsol take the change from the small supercell to the large one from r²SCAN. Further out, to about 9 Å, the change in the force constants comes from the defect's strain and the pure crystal's third-order constants.", "Each phonon's rate of scattering is the T-matrix's, which holds to all orders for one defect in an endless crystal (after Mingo and others, 2010). It's averaged over the defect's orientations, multiplied by the concentration, and added to the phonon's other rates. A rate that is given for a frequency is a weighted mean over the phonons within about 12% of it, each scaled to it as the fourth power (or within about 20% and as the square, for the pure crystal's). So near a sharp resonance it can be far from the rate at that very frequency. Mass and bonds interfere, so their separate parts don't add up to the whole. A resonance here is a frequency at which one scattering channel's phase shift rises through an odd multiple of π/2, where that channel scatters as strongly as it can. It may be sharp or very broad, and is counted only if the shift goes on by at least 0.1π before it falls back. The shifts are found with the crystal's spectrum smoothed over about 0.2% of its highest frequency, so a resonance that needs a sharper feature of that spectrum, such as a flat band's edge, isn't counted. In 200 tests on coarser grids of frequencies and wavevectors, 96% gave the same result within 3%. In the others the lowest resonance moved by up to 60%, or was found on only one grid.", "The pure crystal was relaxed in each method, at 0 K and with no thermal expansion. HSE06's was relaxed in r²SCAN with the hybrid's change in the forces and stress added, as found in a supercell of 72 atoms.", "Its harmonic force constants come from moving each atom by ±0.02 Å, in r²SCAN in a supercell of 192 atoms. HSE06's and PBEsol's are those, plus the method's own difference from r²SCAN in 72 atoms. Each supercell has one k-point, away from Γ, and a cutoff of 420 eV. The dipoles' long-range part has VASP's Born charges in PBEsol, and the electronic permittivity in r²SCAN from our DFT code. It's multiplied by 1.01 in HSE06 and 0.92 in PBEsol, as fitted to their distant force constants.", "Its third- and fourth-order constants were fitted to the forces in small, randomly shaken supercells, in r²SCAN and in PBEsol. HSE06 has no fit of its own. It takes r²SCAN's, with the third order multiplied by 0.99, the ratio of the two methods' cubic forces in one shaken supercell.", "The conductivity is the lattice's alone, with three-phonon, four-phonon and natural isotope scattering, and is a mean over directions unless one is named. Relaxation times were summed over a mesh of 10,625 wavevectors, except in the three lowest branches, which our own script summed over 6,000 distinct ones that crowd towards Γ. There the three- and four-phonon rates are interpolated, with the three-phonon ones near Γ calculated on meshes two and four times as fine. For longer waves than were calculated, both are taken to fall as the square of the frequency. What the full solution of the Boltzmann equation adds to the relaxation times' result was taken from a mesh of 2,025 wavevectors, and the tunnelling between branches was added."], "known_error": "This method missed our pass mark against measurements at 300 K. For 11 impurities that give few free carriers, r²SCAN's added thermal resistivity is typically off by a factor of 1.6, either way, where the mark was 1.5. The worst three are off by 2.5 to 3, and the conductivity itself typically by 22%. Of 21 pairs of their samples that differ clearly, 15 are in the right order. A twelfth impurity gave no result. No interstitial is in that check. It's much worse for dopants that give free carriers. For five in Si, 3C-SiC and GaN, the measured added resistivity is typically four times r²SCAN's, and can be far more, probably because the carriers' own scattering is left out. So these values aren't those of a crystal with that many free carriers. The change in the force constants is cut off beyond the nearest atoms, in every method alike. Against r²SCAN's own forces for a frozen sound wave, on ten dopants, that put the bonds' part of the scattering off by about 10% in the middle of the acoustic band, and by a typical factor of 1.5 (2.7 at worst) at the lowest frequencies tested, either way. Against published calculations of 12 defects, r²SCAN's added resistivity is within 40% for nine. For three shallow dopants it's about two to four times smaller than theirs, which we haven't explained."}, "results": {"r²SCAN": {"mean_conductivity_at_300_K_without_free_carriers_W_per_m_K": {"pure": 339, "1e17 per cm³": 337, "1e18 per cm³": 320, "1e19 per cm³": 245, "1e20 per cm³": 111, "1e21 per cm³": 30.5}, "defects_per_cm3_that_lower_it_by": {"a tenth": 2.1e+18, "half": 3.7e+19}, "with_1e20_defects_per_cm3": {"fall_at_300_K_percent": 67, "added_thermal_resistivity_at_300_K_m_K_per_kW": 6.1, "conductivity_at_300_K_with_part_of_the_scattering_W_per_m_K": {"the change of the bonds alone, as if the guest had no mass": 116}, "other_conductivities_W_per_m_K": {"across c, at 300 K": {"pure": 347, "with_defects": 110}, "along c, at 300 K": {"pure": 324, "with_defects": 114}, "at 200 K": {"pure": 724, "with_defects": 143}, "at 400 K": {"pure": 219, "with_defects": 91.5}, "at 600 K": {"pure": 129, "with_defects": 68.3}, "with boundaries that limit free paths to 20 nm, at 300 K": {"pure": 36.8, "with_defects": 27.2}, "with boundaries that limit free paths to 100 nm, at 300 K": {"pure": 103, "with_defects": 52.7}, "with boundaries that limit free paths to 1000 nm, at 300 K": {"pure": 227, "with_defects": 77.0}}, "below_which_half_of_the_heat_is_carried_by_relaxation_times_at_300_K": {"frequency_THz": {"pure": 5.4}, "free_path_nm": {"pure": 280}}, "mean_scattering_rates_of_phonons_at_300_K_per_ns": {"2 THz": {"by_the_defects": 4.6, "by_their_bonds_alone": 2.9, "in_the_pure_crystal": 3.2}, "3 THz": {"by_the_defects": 190, "by_their_bonds_alone": 23, "in_the_pure_crystal": 7.0}, "4 THz": {"by_the_defects": 240, "by_their_bonds_alone": 100, "in_the_pure_crystal": 13}, "6 THz": {"by_the_defects": 110, "by_their_bonds_alone": 120, "in_the_pure_crystal": 32}, "8 THz": {"by_the_defects": 120, "by_their_bonds_alone": 120, "in_the_pure_crystal": 63}, "12 THz": {"by_the_defects": 90, "by_their_bonds_alone": 150, "in_the_pure_crystal": 150}}}, "lowest_resonance": {"frequency_THz": 3.1}, "the_guest's_neighbours": [{"to": "2 N", "distance_Å": 1.97, "stretching_constant_eV_per_Å2": 8.7}, {"to": "1 N", "distance_Å": 1.99, "stretching_constant_eV_per_Å2": 8.5}, {"to": "3 Al", "distance_Å": 2.28, "stretching_constant_eV_per_Å2": 7.2}, {"to": "1 Al", "distance_Å": 2.33, "stretching_constant_eV_per_Å2": 5.7}, {"to": "2 Al", "distance_Å": 2.36, "stretching_constant_eV_per_Å2": 4.9}, {"to": "1 N", "distance_Å": 2.41, "stretching_constant_eV_per_Å2": -0.7}], "principal_stiffnesses_against_moving_that_atom_alone_eV_per_Å2": {"Ni": [7.9, 16.0, 18.7]}}, "HSE06": {"mean_conductivity_at_300_K_without_free_carriers_W_per_m_K": {"pure": 334, "1e17 per cm³": 332, "1e18 per cm³": 317, "1e19 per cm³": 244, "1e20 per cm³": 111, "1e21 per cm³": 30.6}, "defects_per_cm3_that_lower_it_by": {"a tenth": 2.3e+18, "half": 3.8e+19}, "with_1e20_defects_per_cm3": {"fall_at_300_K_percent": 67, "added_thermal_resistivity_at_300_K_m_K_per_kW": 6.0, "conductivity_at_300_K_with_part_of_the_scattering_W_per_m_K": {"the change of the bonds alone, as if the guest had no mass": 119}, "other_conductivities_W_per_m_K": {"across c, at 300 K": {"pure": 342, "with_defects": 110}, "along c, at 300 K": {"pure": 320, "with_defects": 114}, "at 200 K": {"pure": 712, "with_defects": 143}, "at 400 K": {"pure": 216, "with_defects": 91.8}, "at 600 K": {"pure": 127, "with_defects": 68.4}, "with boundaries that limit free paths to 20 nm, at 300 K": {"pure": 36.8, "with_defects": 27.1}, "with boundaries that limit free paths to 100 nm, at 300 K": {"pure": 102, "with_defects": 52.2}, "with boundaries that limit free paths to 1000 nm, at 300 K": {"pure": 224, "with_defects": 76.8}}, "below_which_half_of_the_heat_is_carried_by_relaxation_times_at_300_K": {"frequency_THz": {"pure": 5.3}, "free_path_nm": {"pure": 280}}, "mean_scattering_rates_of_phonons_at_300_K_per_ns": {"2 THz": {"by_the_defects": 4.5, "by_their_bonds_alone": 3.1, "in_the_pure_crystal": 3.3}, "3 THz": {"by_the_defects": 63, "by_their_bonds_alone": 26, "in_the_pure_crystal": 7.1}, "4 THz": {"by_the_defects": 250, "by_their_bonds_alone": 120, "in_the_pure_crystal": 14}, "6 THz": {"by_the_defects": 120, "by_their_bonds_alone": 89, "in_the_pure_crystal": 32}, "8 THz": {"by_the_defects": 120, "by_their_bonds_alone": 120, "in_the_pure_crystal": 65}, "12 THz": {"by_the_defects": 98, "by_their_bonds_alone": 140, "in_the_pure_crystal": 150}}}, "lowest_resonance": {"frequency_THz": 3.5}, "the_guest's_neighbours": [{"to": "2 N", "distance_Å": 1.98, "stretching_constant_eV_per_Å2": 8.1}, {"to": "1 N", "distance_Å": 2.0, "stretching_constant_eV_per_Å2": 8.3}, {"to": "2 Al", "distance_Å": 2.25, "stretching_constant_eV_per_Å2": 7.9}, {"to": "2 Al", "distance_Å": 2.3, "stretching_constant_eV_per_Å2": 6.3}, {"to": "1 N", "distance_Å": 2.35, "stretching_constant_eV_per_Å2": -0.3}, {"to": "2 Al", "distance_Å": 2.39, "stretching_constant_eV_per_Å2": 4.7}], "principal_stiffnesses_against_moving_that_atom_alone_eV_per_Å2": {"Ni": [8.2, 15.2, 18.9]}}, "PBEsol": {"no_result": "Its distortion in PBEsol is much like r²SCAN's, but turned or mirrored. So the force constants that PBEsol takes from r²SCAN don't fit its own, and no values are given."}}, "agreement": "At 300 K, 1e20 of these defects per cm³ lower the mean conductivity by 67% in r²SCAN and 67% in HSE06. So the methods agree closely on the added resistivity, whose largest value is 1.01 times the smallest. The lowest resonance is at 3.1 THz in r²SCAN and 3.5 THz in HSE06.", "structure": {"host": {"cell_in_Å": {"r²SCAN": {"a": 3.105, "c": 4.976}, "HSE06": {"a": 3.104, "c": 4.975}, "PBEsol": {"a": 3.113, "c": 4.982}}, "sites_in_r²SCAN": [["Al", "2b", 0.3333, 0.6667, 0.0017], ["N", "2b", 0.3333, 0.6667, 0.3833]], "starting_structure": "a measured one from the Crystallography Open Database"}, "the_guest's_place_in_r²SCAN_as_fractions_of_the_cell": [0.985, 0.969, 0.241], "nearby_atoms_in_r²SCAN_in_Å_from_the_guest_with_x_along_a_and_y_in_the_plane_of_a_and_b": [["Ni", 0.0, 0.0, 0.0], ["N", -1.64, -0.83, 0.7], ["N", 1.63, -0.83, 0.71], ["N", 0.0, 1.86, 0.7], ["Al", 0.0, -1.8, 1.38], ["Al", 1.68, -0.83, -1.3], ["Al", -1.68, -0.83, -1.3], ["Al", 0.0, 1.94, -1.3], ["Al", 1.64, 1.01, 1.37], ["Al", -1.65, 1.01, 1.37], ["N", 0.0, -1.67, -1.74], ["N", 1.58, 1.0, -1.81], ["N", -1.58, 1.0, -1.82]]}, "notes": {"on all the methods": ["These values are for this defect alone, spread at random, with no clusters or precipitates. The higher concentrations may be far more than the crystal can dissolve.", "A charged defect comes with free carriers or with other defects that balance its charge, and their own scattering is left out, as is any heat that carriers conduct. For a shallow dopant, the free carriers can scatter more than the dopant does.", "The charge's pull on the ions is included only within the supercell. In 16 tests in r²SCAN, carrying it on to 11 Å by Coulomb's law typically raised the added resistivity by about 10% (from −4 to +21%), so it's probably a little low here, unless other charges screen that pull. The rates at the lowest frequencies typically rose by half, and at most nearly threefold, while some others fell. In 56 more tests it moved the lowest resonance by over 10% in about a tenth, and at most by a factor of two.", "Scattering by the defect's spin, or by its hopping between equivalent distortions, is left out.", "Spin–orbit coupling is left out.", "In r²SCAN, the added resistivity at 1e20 per cm³ changes by 2% without the finest mesh of wavevectors, by relaxation times, and by 6.4% if the second neighbours' own force constants come from the strain alone.", "The pure crystal's own force constants and scattering rates were calculated once beforehand, in 203 core-hours, which the runs below leave out.", "VASP prints its BRMIX warning once in a charged cell's first, rough run, since that starts from neutral atoms' density. That one is harmless."]}, "run_times": ["r²SCAN relaxation in VASP, 2 runs (73 to 193 atoms): 1,489 to 2,836 s each on 32 vCPUs (Intel Xeon).", "r²SCAN relaxation in VASP (73 atoms): 774 s on 16 vCPUs (Intel Xeon).", "r²SCAN force constants in VASP, 2 runs (73 atoms): 1,607 to 2,606 s each on 16 vCPUs (AMD EPYC).", "the change in the force constants, and the supercell's stability, 4 runs: 1 to 2 s each on 4 vCPUs (AMD EPYC, Intel Xeon).", "r²SCAN force constants in VASP, 7 runs (193 atoms): 1,522 to 3,434 s each on 32 vCPUs (AMD EPYC, Intel Xeon).", "the T-matrix, and the Boltzmann equation in phono3py, 3 runs: 177 to 215 s each on 16 vCPUs (AMD EPYC, Intel Xeon).", "the scattering's phase shifts, for any resonances, 3 runs: 67 to 74 s each on 16 vCPUs (AMD EPYC, Intel Xeon).", "HSE06 relaxation in VASP (73 atoms): 1,581 s on 16 vCPUs (AMD EPYC).", "HSE06 single point, with the orbitals' phases, in VASP (73 atoms): 553 s on 16 vCPUs (AMD EPYC).", "HSE06 force constants in VASP, 4 runs (73 atoms): 2,714 to 4,570 s each on 16 vCPUs (AMD EPYC, Intel Xeon).", "PBEsol relaxation in VASP (73 atoms): 601 s on 16 vCPUs (AMD EPYC).", "PBEsol force constants in VASP (73 atoms): 2,111 s on 16 vCPUs (AMD EPYC)."]}